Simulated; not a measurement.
{"series": "A molecule breaks one of a surface atom's bonds (the proton's relay: H₂O; the surface: β-Si₃N₄(0001) with 6.0 NH₂ and 6.0 NH per nm²; the site: 1; the bond: to *N (a back bond); the atom's end groups: F₂; the atom's bonds to the solid: 2; the earlier steps: 1 × HF)", "what_changes": "the etchant", "about": "These values are gathered from the members' own records, and the series may have further members that aren't given here. A pair of members is compared in the methods that have both. The methods disagree on it if two put it in opposite orders, each by more than any stated margin, and it's otherwise too close to tell if one is within that margin. Signs are counted likewise. A percentage is null where the mean size is within the margin. Agreement between methods doesn't show that they're right.", "quantities": [{"quantity": "the adsorption energy, in eV"}, {"quantity": "the reaction energy, in eV", "methods_and_checks": [{"for": ["HCl"], "about": "Plane-wave PAW DFT on slabs in VASP 6.6.1, with no zero-point terms. A learned potential proposed the structures, r²SCAN+rVV10 converged them, and any other method is a single point on those. Where 17 saddles from the same search were set against experiments, mostly for small molecules on silicon and metals, r²SCAN+rVV10's energy from the gas was off by 0.38 eV on average (70% of their mean size), and too low in 16. Against seven measured activation energies of eliminations from silanes, halodisilanes and germanes in the gas, r²SCAN+rVV10 with zero-point terms was off by 0.18 eV on average (8%), and missed our mark on the changes between like reactions (0.28 eV off, or about 100% of their mean size). On those molecules ωB97M-V (7%) and CCSD(T) (5%) met our marks. The highest step of one atom's removal didn't predict the measured activation energies of eight whole etches of Si and SiO₂, and missed our mark. Three of those, all by halogens or their atoms, had a stage for which no path to a stable product was found, and the other five were off by 0.8 eV on average (about 80%). These checks, and any counts of repeated searches, are from calculations in our DFT code, another code. The quickest 26 of 28 steps that were searched afresh in both codes had the same sort of outcome, though in one a search found only a part of the path. Their r²SCAN+rVV10 barriers and other energies differed by a mean 0.018 eV (under 2%), and by at most 0.05 eV but for two reaction energies (0.13 and 0.28 eV), whose searches probably found different products. The other 2 weren't compared. RPBE has no dispersion term, so can put a state that dispersion binds, as it does a large adsorbed molecule, far too high. The methods' agreement is therefore also counted without it."}, {"for": ["H₂O"], "about": "Plane-wave PAW DFT on slabs in VASP 6.6.1, with no zero-point terms. A learned potential proposed the structures, r²SCAN+rVV10 converged them, and any other method is a single point on those. Where 17 saddles from the same search were set against experiments, mostly for small molecules on silicon and metals, r²SCAN+rVV10's energy from the gas was off by 0.38 eV on average (70% of their mean size), and too low in 16. Against seven measured activation energies of eliminations from silanes, halodisilanes and germanes in the gas, r²SCAN+rVV10 with zero-point terms was off by 0.18 eV on average (8%), and missed our mark on the changes between like reactions (0.28 eV off, or about 100% of their mean size). On those molecules ωB97M-V (7%) and CCSD(T) (5%) met our marks. The highest step of one atom's removal didn't predict the measured activation energies of eight whole etches of Si and SiO₂, and missed our mark. Three of those, all by halogens or their atoms, had a stage for which no path to a stable product was found, and the other five were off by 0.8 eV on average (about 80%). These checks, and any counts of repeated searches, are from calculations in our DFT code, another code. The quickest 26 of 28 steps that were searched afresh in both codes had the same sort of outcome, though in one a search found only a part of the path. Their r²SCAN+rVV10 barriers and other energies differed by a mean 0.018 eV (under 2%), and by at most 0.05 eV but for two reaction energies (0.13 and 0.28 eV), whose searches probably found different products. The other 2 weren't compared. RPBE has no dispersion term, so can put a state that dispersion binds, as it does a large adsorbed molecule, far too high. The methods' agreement is therefore also counted without it. A value “on a cluster” is a hybrid's on the slab, corrected to the named method on a cluster that is cut from it, and so isn't independent of that hybrid's."}], "members": [{"member": "HCl", "note": "Its own record lists a doubt. It's to the lowest product found. The first search's product gives -0.10 eV in r²SCAN+rVV10. The lowest product also has Si85–N148 formed, and Si85–N99 parted, which its energy includes.", "r²SCAN+rVV10": -1.04, "HSE06-D3(BJ)": -0.95, "rev-vdW-DF2": -0.94, "RPBE": -0.93}, {"member": "H₂O", "note": "Its own record lists a doubt. On its path the second molecule reacts by itself, and relays no proton, and the first only takes its place afterwards. In its product the site's dative bond has parted too.", "r²SCAN+rVV10": -1.3, "HSE06-D3(BJ)": -1.11, "rev-vdW-DF2": -1.13, "RPBE": -0.99, "ωB97M-V on a cluster": -1.18}], "agreement": {"margin": 0.03, "all methods but RPBE and ωB97M-V on a cluster": {"on_each_member's_sign": {"agree": 2, "disagree": 0}, "on_each_pair's_order": {"agree": 1, "disagree": 0}}, "all methods": {"on_each_member's_sign": {"agree": 2, "disagree": 0}, "on_each_pair's_order": {"agree": 1, "disagree": 0}}, "HSE06-D3(BJ) against r²SCAN+rVV10": {"on_each_member's_sign": {"agree": 2, "disagree": 0}, "on_each_pair's_order": {"agree": 1, "disagree": 0}, "mean_difference": 0.14, "mean_absolute_difference_as_percent_of_the_mean_size": 12.0, "mean_absolute_difference_in_changes_between_members_as_percent_of_their_mean_size": 38.5}, "rev-vdW-DF2 against r²SCAN+rVV10": {"on_each_member's_sign": {"agree": 2, "disagree": 0}, "on_each_pair's_order": {"agree": 1, "disagree": 0}, "mean_difference": 0.135, "mean_absolute_difference_as_percent_of_the_mean_size": 11.5, "mean_absolute_difference_in_changes_between_members_as_percent_of_their_mean_size": 26.9}, "RPBE against r²SCAN+rVV10": {"on_each_member's_sign": {"agree": 2, "disagree": 0}, "on_each_pair's_order": {"agree": 1, "disagree": 0}, "mean_difference": 0.21, "mean_absolute_difference_as_percent_of_the_mean_size": 17.9, "mean_absolute_difference_in_changes_between_members_as_percent_of_their_mean_size": 76.9}}}]}